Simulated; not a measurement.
{"material": "amorphous Ca₀.₆Si₀.₄O₁.₂N₀.₁₃ on 4H-SiC", "family": "amorphous insulators on GaN and silicon carbide", "design": {"channel": "4H-SiC", "host": "Ca", "guest": "Si", "share": 0.4, "nitrogen": 0.1}, "what": "band alignment of amorphous Ca₀.₆Si₀.₄O₁.₂N₀.₁₃ on 4H-SiC(0001)", "method": "The line-up is the mean of 10 stacks in r²SCAN, and the insulator's edges are the median of 6 vibrating cells in dielectric-dependent PBE0. All were quenched with the learned potential PET-MAD. The channel's edges are HSE06's, with spin–orbit coupling. The code is our DFT code, but for the channel's lattice and spin–orbit shift and the permittivity, which are VASP's. The interfaces are abrupt, with no interlayer. A stack has a gap if r²SCAN gives it over 0.3 eV at its one k-point. The others are averaged in, and the barriers are unsound if they are the majority. The optical permittivity is from r²SCAN in VASP.", "check_against_measurements": {"summary": "Barriers for holes were compared with 18 photoemission values from three groups, mostly of simple oxides on GaN. A change of insulator within one group's values was 0.63 eV off, against 1.03 eV for predicting no change, but among the metal oxides alone it was hardly better than predicting no change. Barriers for electrons failed the same check (1.6 eV off, no better than no change), and oxynitrides, the interface's own dipole and the other properties are unchecked.", "properties": {"barrier for holes": {"bar": "missed, with an error in a change of 0.63 eV, where 0.5 was allowed and predicting no change gives 1.03", "least_change_taken_as_resolved": "0.65 eV"}}, "failed": {"barrier for electrons": "an error in a change of 1.63 eV, against a bar of 0.50 and 1.60 for predicting no change"}}, "known_limit": "Against 12 measured cases on GaN and SiC, ten of this method's conduction edges were within about 0.8 eV, as often high as low. MgO's was about 3 eV too low, and that of an oxide of Al and Ti 1.5 eV too high. So a change in the barrier for electrons between insulators was no better than predicting none.", "caveats": ["By our own rule, a cell is partly crystallised if its cations' strongest Bragg peak is over half a perfect crystal's. Glassy ones have 0.15 to 0.4 of it, and some lie between.", "The hybrid's gaps of these glasses can miss those of real films by about 2 eV either way. Silica's is 9.9 eV against a measured 8.9 (Afanas'ev and Stesmans, 2000), and MgO's barriers on GaN are 2.3 eV for holes and 0.1 for electrons, against a measured 1.2 and 2.8 (Supardan and colleagues, 2019)."], "percent_of_stacks_with_a_gap": 70.0, "channel_gap_ev": 3.137, "values": {"electron_barrier_ev": 0.475, "hole_barrier_ev": 2.398, "insulator_gap_ev": 6.01, "density_g_cm3": 2.716, "optical_permittivity": 2.788}, "standard_errors_of_sampling": {"electron_barrier_ev": 0.31, "hole_barrier_ev": 0.382, "insulator_gap_ev": 0.229, "density_g_cm3": 0.017, "optical_permittivity": 0.016}, "partly_crystallised_but_counted_with_the_rest": {"stacks": "0 of 10", "cells_of_the_glass": "0 of 6"}, "definitions": "The barrier for holes is the channel's valence edge less the insulator's, and that for electrons is the insulator's conduction edge less the channel's. By our own rule, the glass's valence edge passes over one filled level for every 20 anions, which in oxides usually puts it 0.2 to 0.7 eV under the highest, and with nitrogen can put it further. Its conduction edge passes over up to as many empty levels that are spread over fewer than ten atoms.", "run_times": ["r²SCAN and HSE06 on the channel's crystal in our DFT code (8 atoms): 8 s on 16 vCPUs (Intel Xeon).", "melt, quench and vibrations of the glass with PET-MAD, 6 runs (117 atoms): 2,469 to 2,604 s each on 4 vCPUs (AMD EPYC).", "r²SCAN relaxation of the glass in our DFT code, 6 runs (117 atoms): 435 to 761 s each on 16 vCPUs (Intel Xeon).", "levels of the glass in our DFT code, once with HSE06 and twice with dielectric-dependent PBE0, 6 runs (117 atoms): 276 to 743 s each on 16 vCPUs (AMD EPYC, Intel Xeon).", "melt and quench of the insulator on the channel with PET-MAD, 10 runs (289 atoms): 979 to 1,492 s each on 16 vCPUs (AMD EPYC, Intel Xeon).", "r²SCAN relaxation of the stack in our DFT code, 10 runs (385 atoms): 269 to 804 s each on 16 vCPUs (AMD EPYC, Intel Xeon)."]}